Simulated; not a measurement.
{"formula": "V5O9", "space_group": "P-1", "property": "surface energy and work function", "of": {"face": "(0 1 0)", "terminations": ["V, with O at 0.85 Å beneath it as cut", "O, with 2 O at 0.10 Å beneath it as cut"]}, "method": {"name": "r²SCAN on a slab", "program": "dft", "known_error": "In our r²SCAN tests on four faces of Fe and Ni, work functions were 0.25 to 1.0 eV too low, and Fe's mean surface energy matched measurement; other magnets' are untested."}, "notes": ["The slab was started in the crystal's magnetic order, and no other was tried at the face.", "The surface stress is rough: in our test on one face of a metal, it went from 0.8 to 1.9 N/m with the mesh and the thickness.", "The moments are sizes, for each element's outermost atoms, however deep those lie. Each is within a sphere whose radius is about 0.4 of its atom's shortest bond, so a change in that bond at the face changes the value by that alone.", "The cut breaks 15.8 V–O (1.92 to 2.03 Å) bonds per nm², for the two new faces together.", "The slab's two sides differ, so its energy and stress are their means, and any pair of numbers is in the order of the terminations.", "The slab's atoms weren't shaken in DFT, so any distortion that orders the orbitals at the face may have been missed. In our tests with a U on six faces whose ions have a choice of orbitals, shaking lowered two surface energies, by 12 and 23%.", "The slab is bare and stoichiometric. A learned potential (PET-OMat) chose its cut and starting positions, from which r²SCAN relaxed it, with its middle held. A reconstruction may have been missed, and no other thickness was tried.", "The remaining notes are on the crystal's structure and ground state.", "Without a U, r²SCAN can turn an insulating oxide or halide with moments into a metal.", "r²SCAN can give a metal moments that are too large, or that the real one lacks, and can choose the wrong order."], "caution": "Some of these results are doubtful; see the notes after them.", "structure": {"cell": {"a": 5.484, "b": 6.984, "c": 8.365, "alpha": 69.44, "beta": 74.99, "gamma": 70.58}, "sites": [["V", "1a", 0, 0, 0], ["V", "1c", 0, 0.5, 0], ["V", "2i", 0.2769, 0.1786, 0.5766], ["V", "2i", 0.28, 0.677, 0.5785], ["V", "2i", 0.3424, 0.666, 0.2016], ["V", "2i", 0.3502, 0.1569, 0.205], ["O", "2i", 0.0274, 0.6863, 0.7593], ["O", "2i", 0.059, 0.705, 0.419], ["O", "2i", 0.0894, 0.6921, 0.0788], ["O", "2i", 0.2581, 0.9654, 0.1393], ["O", "2i", 0.2853, 0.9918, 0.7999], ["O", "2i", 0.312, 0.9694, 0.46], ["O", "2i", 0.375, 0.3478, 0.9779], ["O", "2i", 0.4068, 0.3507, 0.3234], ["O", "2i", 0.4198, 0.3656, 0.6337]], "relaxed_in": "r²SCAN", "starting_structure": "a calculated one from the Materials Project", "slab": {"atoms": 56, "thickness_A": 12.6, "surface_cell": {"a": 5.48, "b": 8.36, "gamma": 105.0}}}, "values": {"mean_surface_energy_J_per_m2": 1.27, "work_function_eV": [3.65, 4.92], "mean_tensile_surface_stress_averaged_over_directions_N_per_m": 0.1, "outer_atoms_move_out_from_slab_middle_A": [{"V": -0.25}, {"O": -0.02}], "moment_within_spheres_of_topmost_atoms_μB": [{"V": 1.26}, {"V": 0.83}], "their_moment_within_spheres_in_the_crystal_μB": [{"V": 1.29}, {"V": 1.1}]}, "ground_state": {"method": "r²SCAN", "program": "dft", "energy_above_hull_meV_per_atom": 0, "magnetic_order": "ferromagnetic"}, "notes_on_the_results": {"notes": ["In r²SCAN+U (U = 1 eV on V) the crystal has a gap of 0.31 eV. Here it's relaxed and cut without the U, which our slabs keep only for closed shells, or for magnets with a clear gap. The slab's d or f electrons may still have settled in other orbitals than the crystal's, which isn't checked directly.", "Another cut of this face gives 1.27 J/m², as the mean of its two sides.", "The remaining notes are on the crystal's structure and ground state.", "The crystal's relaxation began in space group P1 with 28 atoms in the primitive cell, and ended within 0.03 Å of the higher symmetry of space group P-1."]}, "run_times": {"this_property": ["The learned potential PET-OMat, first guess at the structure, which DFT may not use (28 atoms): 11 s on 4 vCPUs (AMD EPYC).", "The learned potential PET-OMat, screening and relaxations of candidate slabs, 4 runs: from 87 s (at most 96 atoms, 1 face) to 5.0 min (at most 96 atoms, 12 faces) on 16 vCPUs, summing to 11 min.", "r²SCAN relaxation in a fixed cell, 6 runs (spin-polarised, cell with vacuum): from 3.3 min (56 atoms, 42 k-points, 10 steps) to 26 min (112 atoms, 18 k-points, 11 steps) on 16 vCPUs, summing to 78 min.", "r²SCAN single point, 9 runs (spin-polarised): from 2.3 min (28 atoms, 720 k-points) to 23 min (112 atoms, 32 k-points, cell with vacuum) on 16 vCPUs, summing to 69 min.", "Together these used 42 vCPU-hours.", "These runs were for 6 cuts of its faces together."]}}